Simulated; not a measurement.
{"formula": "Pb5PoS4", "space_group": "Immm", "property": "effective masses", "method": {"name": "r²SCAN+rVV10 without spin–orbit coupling or phonons, as the bare bands' conductivity masses, averaged over each edge's carriers at 300 K", "program": "The DFT code and BoltzTraP2 26.3.1", "known_error": "Our tests don't cover masses that fail their checks, or that are from a gap under 0.1 eV."}, "notes": ["The remaining notes are on the crystal's structure and ground state.", "Nearly all the compounds of Po from which the hull is built are copies of like elements' compounds, so a missing competing phase is likelier than usual.", "Without spin–orbit coupling, the gap in r²SCAN+rVV10 of a compound of Pb, Bi or Po can be far wider than the real one, as it is in PbTe and Bi₂Te₃."], "caution": "Some of these results are doubtful; see the notes after them.", "structure": {"cell": {"a": 4.287, "b": 6.137, "c": 21.485}, "sites": [["Pb", "2a", 0, 0, 0], ["Pb", "4i", 0, 0, 0.1964], ["Pb", "4i", 0, 0, 0.3864], ["Po", "2d", 0.5, 0, 0.5], ["S", "4j", 0.5, 0, 0.1011], ["S", "4j", 0.5, 0, 0.2938]], "relaxed_in": "r²SCAN+rVV10", "starting_structure": "a guess, made by putting other elements into another crystal's structure, with its cell estimated from like compounds, by learned potentials and a fit to DFT's volumes"}, "values": {"electron_mass_mₑ": null, "hole_mass_mₑ": null}, "ground_state": {"method": "r²SCAN+rVV10", "program": "dft", "energy_above_hull_meV_per_atom": 53, "magnetic_order": "none"}, "notes_on_the_results": {"notes": ["Carrier masses, by BoltzTraP2 on the DFT code's bands in r²SCAN+rVV10 without spin–orbit coupling, whose gap is 0.07 eV. They are averaged over the carriers in all of a band edge's valleys at 300 K, with one relaxation time. Below, k is in the reciprocal axes of the conventional cell. The figures in these notes are only a guide, and aren't given as values.", "Electrons, whose edge lies at the zone-boundary point k = (0, 0.5, 0.5): 0.18 mₑ in all directions. Their band comes within 0.02 eV of that edge at the zone-boundary point k = (0.5, 0.5, 0), where the gap counts as direct. Their density-of-states mass, with all bands and valleys, is 0.41 mₑ. At the edge's own wavevector, the next band lies 1.00 eV higher. Among the states within 0.1 eV of the edge, that vertical distance falls to about 0.60 eV.", "Holes, whose edge lies at the zone-boundary point k = (0.5, 0.5, 0): 0.037 mₑ along b, 0.48 along a and 1.31 along c, with a harmonic mean of 0.10. Their density-of-states mass, with all bands and valleys, is 0.35 mₑ. At the edge's own wavevector, the next band lies 0.81 eV lower. Among the states within 0.1 eV of the edge, that vertical distance falls to about 0.76 eV.", "With a gap under 0.1 eV the masses are unsure, since a slight error in the levels could close it, or change a light mass greatly."]}, "run_times": {"this_property": ["r²SCAN+rVV10 single point with band energies, 6 runs (10 atoms, 80 k-points): from 13 s (bands at 48 k-points) to 42 s (bands at 320 k-points) on 16 vCPUs (Intel Xeon), summing to 2.9 min.", "BoltzTraP2, band interpolation and Boltzmann transport (10 atoms, 3 bands, 678 irreducible k-points): 36 s on 4 vCPUs (Intel Xeon).", "Together these used 48 vCPU-minutes."]}}